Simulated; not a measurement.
{"formula": "Ba2ZnO3", "space_group": "C2/c", "property": "infrared spectrum", "method": {"name": "r²SCAN, from the harmonic vibrations at Γ and the Born charges", "program": "dft", "known_error": "In our tests of r²SCAN on 200 measured infrared and Raman lines of 41 crystals, half of the frequencies were within 1.6% and nine in ten within 7%, soft ones worst, but no intensity was compared with a measurement."}, "notes": ["By symmetry, the optical modes are 8Ag + 10Bg, seen in Raman spectra alone; and 7Au + 8Bu, seen in infrared spectra alone.", "Only a few kinds of bond are examined in naming a mode's motion, so it may also stretch others.", "The lines are at their harmonic, transverse frequencies. Stability away from Γ wasn't calculated. Intensities are areas, averaged over directions and for a mole of the formula as it's written. A relative one has the largest as 100, and is null where symmetry forbids the line. Brackets give the direction of the field that is absorbed. Only the main shares of the kinetic energy are given.", "The remaining notes are on the crystal's structure and ground state.", "A crystal with this formula and space group has been made, but this one began from another, predicted structure, and needn't have the same arrangement of atoms.", "The gap in r²SCAN is typically 20 to 30% too narrow, by our tests."], "caution": "Some of these results are doubtful; see the notes after them.", "values": {"infrared_active_lines": 15, "strongest_line_cm-1": 539, "its_intensity_km_per_mol": 565, "total_intensity_km_per_mol": 3509, "highest_polar_longitudinal_frequency_cm-1": 615, "lines": [{"frequency_cm-1": 21, "symmetry": "Bg", "relative_intensity": null, "raman_active": true, "kinetic_energy": "Zn 54%, Ba 39%"}, {"frequency_cm-1": 86, "symmetry": "Ag", "relative_intensity": null, "raman_active": true, "kinetic_energy": "Ba 85%"}, {"frequency_cm-1": 88, "symmetry": "Au (∥ b)", "relative_intensity": 0, "raman_active": false, "kinetic_energy": "Ba 92%"}, {"frequency_cm-1": 97, "symmetry": "Ag", "relative_intensity": null, "raman_active": true, "kinetic_energy": "Ba 95%"}, {"frequency_cm-1": 109, "symmetry": "Bu (⊥ b)", "relative_intensity": 3, "raman_active": false, "kinetic_energy": "Zn 70%, Ba 21%"}, {"frequency_cm-1": 111, "symmetry": "Au (∥ b)", "relative_intensity": 0, "raman_active": false, "kinetic_energy": "Ba 100%"}, {"frequency_cm-1": 113, "symmetry": "Bg", "relative_intensity": null, "raman_active": true, "kinetic_energy": "Ba 84%"}, {"frequency_cm-1": 117, "symmetry": "Bu (⊥ b)", "relative_intensity": 1, "raman_active": false, "kinetic_energy": "Ba 80%"}, {"frequency_cm-1": 118, "symmetry": "Bg", "relative_intensity": null, "raman_active": true, "kinetic_energy": "Ba 57%, Zn 31%"}, {"frequency_cm-1": 119, "symmetry": "Ag", "relative_intensity": null, "raman_active": true, "kinetic_energy": "Ba 90%"}, {"frequency_cm-1": 131, "symmetry": "Bg", "relative_intensity": null, "raman_active": true, "kinetic_energy": "Ba 92%"}, {"frequency_cm-1": 158, "symmetry": "Ag", "relative_intensity": null, "raman_active": true, "kinetic_energy": "Zn 50%, Ba 26%, O 25%", "motion": "shifts ZnO₃ groups"}, {"frequency_cm-1": 159, "symmetry": "Au (∥ b)", "relative_intensity": 52, "raman_active": false, "kinetic_energy": "Zn 39%, Ba 35%, O 26%", "motion": "shifts ZnO₃ groups"}, {"frequency_cm-1": 166, "symmetry": "Bu (⊥ b)", "relative_intensity": 99, "raman_active": false, "kinetic_energy": "O 78%, Ba 19%"}, {"frequency_cm-1": 176, "symmetry": "Bg", "relative_intensity": null, "raman_active": true, "kinetic_energy": "Zn 45%, O 40%", "motion": "shifts ZnO₃ groups"}, {"frequency_cm-1": 177, "symmetry": "Bu (⊥ b)", "relative_intensity": 92, "raman_active": false, "kinetic_energy": "O 46%, Ba 29%, Zn 25%"}, {"frequency_cm-1": 188, "symmetry": "Ag", "relative_intensity": null, "raman_active": true, "kinetic_energy": "O 89%", "motion": "turns ZnO₃ groups"}, {"frequency_cm-1": 190, "symmetry": "Bu (⊥ b)", "relative_intensity": 18, "raman_active": false, "kinetic_energy": "O 90%", "motion": "turns ZnO₃ groups"}, {"frequency_cm-1": 199, "symmetry": "Bg", "relative_intensity": null, "raman_active": true, "kinetic_energy": "O 85%", "motion": "turns ZnO₃ groups"}, {"frequency_cm-1": 204, "symmetry": "Au (∥ b)", "relative_intensity": 53, "raman_active": false, "kinetic_energy": "O 81%, Zn 17%", "motion": "bends ZnO₃ groups"}, {"frequency_cm-1": 222, "symmetry": "Bu (⊥ b)", "relative_intensity": 43, "raman_active": false, "kinetic_energy": "O 85%"}, {"frequency_cm-1": 231, "symmetry": "Ag", "relative_intensity": null, "raman_active": true, "kinetic_energy": "O 93%", "motion": "bends ZnO₃ groups"}, {"frequency_cm-1": 233, "symmetry": "Bg", "relative_intensity": null, "raman_active": true, "kinetic_energy": "O 98%", "motion": "turns ZnO₃ groups"}, {"frequency_cm-1": 257, "symmetry": "Bu (⊥ b)", "relative_intensity": 39, "raman_active": false, "kinetic_energy": "O 80%, Zn 19%"}, {"frequency_cm-1": 274, "symmetry": "Bg", "relative_intensity": null, "raman_active": true, "kinetic_energy": "O 85%", "motion": "bends ZnO₃ groups"}, {"frequency_cm-1": 304, "symmetry": "Au (∥ b)", "relative_intensity": 45, "raman_active": false, "kinetic_energy": "O 91%", "motion": "turns ZnO₃ groups"}, {"frequency_cm-1": 313, "symmetry": "Bg", "relative_intensity": null, "raman_active": true, "kinetic_energy": "O 89%", "motion": "bends ZnO₃ groups"}, {"frequency_cm-1": 469, "symmetry": "Ag", "relative_intensity": null, "raman_active": true, "kinetic_energy": "O 86%", "motion": "stretches Zn–O antisymmetrically"}, {"frequency_cm-1": 489, "symmetry": "Au (∥ b)", "relative_intensity": 71, "raman_active": false, "kinetic_energy": "O 90%", "motion": "stretches Zn–O antisymmetrically"}, {"frequency_cm-1": 539, "symmetry": "Bu (⊥ b)", "relative_intensity": 100, "raman_active": false, "kinetic_energy": "O 80%, Zn 20%", "motion": "stretches Zn–O antisymmetrically"}, {"frequency_cm-1": 552, "symmetry": "Bg", "relative_intensity": null, "raman_active": true, "kinetic_energy": "O 82%, Zn 17%", "motion": "stretches Zn–O antisymmetrically"}, {"frequency_cm-1": 557, "symmetry": "Au (∥ b)", "relative_intensity": 3, "raman_active": false, "kinetic_energy": "O 99%", "motion": "stretches Zn–O symmetrically"}, {"frequency_cm-1": 564, "symmetry": "Ag", "relative_intensity": null, "raman_active": true, "kinetic_energy": "O 100%", "motion": "stretches Zn–O symmetrically"}]}, "structure": {"cell": {"a": 10.648, "b": 6.598, "c": 6.818, "beta": 112.9}, "sites": [["Ba", "8f", 0.1628, 0.1643, 0.1909], ["Zn", "4e", 0, 0.6003, 0.25], ["O", "4e", 0, 0.8922, 0.25], ["O", "8f", 0.1588, 0.4783, 0.447]], "relaxed_in": "r²SCAN", "starting_structure": "a calculated one from the Alexandria database"}, "ground_state": {"method": "r²SCAN", "program": "dft", "energy_above_hull_meV_per_atom": 48, "magnetic_order": "none"}, "notes_on_the_results": {"notes": ["The second strongest line, at 166 cm⁻¹, is 99% as strong as the strongest, so a small error could make them change places.", "The Born charges, as means over directions and each element's atoms, are 2.66 for Ba, 1.73 for Zn and −2.35 for O. A line's dipole needn't follow from the mean Born charges, since their principal values run from 1.09 to 2.12 for Zn.", "The remaining notes are on the crystal's structure and ground state.", "The crystal lies 48 meV per atom above another structure of this formula, a measured one (COD 2002534) in space group C2/c too but with its atoms arranged differently."]}, "run_times": {"this_property": ["r²SCAN DFPT Γ-point phonons, permittivity and Born charges with their ground state (12 atoms, 48 k-points, further k-points of its own for the field's response): 26 s on 16 vCPUs (AMD EPYC)."]}}